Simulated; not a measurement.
{"film": "amorphous In–Ga oxide (In:Ga = 1:5)", "defect": "an oxygen vacancy", "method": "Plane-wave PAW DFT in VASP 6.6.1, with the potentials In_d, Ga_d_GW, Zn, O and H, at 450 eV, in a periodic amorphous cell of about 72 metal atoms, made self-consistent at the one k-point (¼, ¼, ¼). Each run begins with a rough one in PBEsol, which in a charged cell gives a BRMIX warning, as it starts from neutral atoms. Every run is a single point at a structure that r²SCAN relaxed in our DFT code, in a cell that a learned potential had quenched. A defect's structure is a minimum from a search about one site. It needn't be the lowest there, nor its charge the stable one. The cell has one defect for about 100 O, and a uniform background cancels any charge. Its O are matched to the perfect film's by the least movement, which also names any vacant site, and a distance from the defect is from the nearest of that site and its H. The O K edge is the absorption of X-rays by one O's 1s electron, in the dipole approximation, as the mean of three polarisations. The cell is made self-consistent, without spin, with a whole 1s electron or half of one taken from that O and from the cell, in the meta-GGA r²SCAN or LAK. With that density held, the empty levels are found at four special k-points. A line's energy is its level, plus the cost in total energy of the whole hole in the same functional, plus one constant for each method, which puts crystalline ZnO's highest peak at 537.6 eV, the median of seven published spectra, which span 1.1 eV. Lines are Gaussians, 1 eV wide at half height, and there are no vibrations or excitations of a second electron. Everything is for 528 to 548 eV. The edge is where the cross-section first reaches 0.25 Mb, the mean energy is weighted by it, and a peak is a maximum that stands out by 3% of the highest. An initial-state shift is the depth of r²SCAN's 1s level with no hole, less the mean in the perfect cell. For that, the levels of the half of the atoms that lie furthest from the defect are aligned with the perfect cell's. The O is the hydroxyl's, or at a vacancy the one within 4 Å whose level the vacancy changes most, up or down. It's compared with the O at the same site of the perfect film. A film's spectrum would be the mean over all its O. The initial-state shifts aren't corrected for the charged defect's periodic images or background. In, Ga and Zn count as bonded to O within 2.65, 2.35 and 2.5 Å, and to H within 2.45, 2.2 and 2.25, and H to O within 1.3.", "film's_making": "The film is modelled by 8 cubic, periodic and stoichiometric cells of 180 atoms, with no surface and no hydrogen of their own. A learned potential cooled each from a melt, at 10 K/ps from 1,900 to 700 K, at no pressure. r²SCAN relaxed the cells to zero pressure, though a cube keeps a shear stress of about 1 GPa, and aged them: it put a vacancy (neutral, and +2) or a proton at each O, or a hydride beside each metal atom, relaxed, undid that and relaxed again, and kept any form that was over 0.04 eV lower with no O–O or metal–metal bond. A wider search can still find lower ones. A sputtered or ALD film isn't made so, and its structure may differ.", "known_errors": "At three sites in r²SCAN with a whole hole, a 3×3×3 mesh in place of the four k-points changed the cross-section by 1% on average, and moved the edge and peaks by at most 0.1 eV, though a faint peak can come or go. No larger cell was tried, and no second code has repeated a spectrum.", "lab_check": "Six measured peaks of crystalline β-Ga₂O₃, In₂O₃ and Mg(OH)₂ were compared with our nearest ones. On the scale that we had fixed beforehand, from the highest peaks of ZnO and MgO, r²SCAN's with a whole hole were 1.0 eV off on average, or 30% of the peaks' spacing, which misses our bar of 15%. That matched different peaks of MgO, so after seeing the spectra we set the scale here on ZnO alone. On it the miss is 0.5 eV (15%) with a whole hole in either functional, which is no fresh test. Half a hole does as well on the oxides, but gives no separate first peak in the hydroxide. The heights weren't checked, and we found no measured spectrum of a film like these or of a defect.", "series": "O K edges: oxygen vacancies in amorphous In–Ga oxide (In:Ga = 1:5)", "cell": {"name": "cell 8, site 111", "atoms_with_no_defect": "In12 Ga60 O108", "side_Å": 12.98, "film's_density_g/cm³": 5.5}, "charge": "+2", "metals_about_the_vacant_site_in_the_perfect_film": "Ga3", "atoms_within_4_Å_of_the_defect_or_described_below,_by_their_numbers_in_this_cell,_xyz_in_Å": "the vacant site: 0.00 0.00 0.00; O 80: 1.14 -1.03 -0.55; Ga 63: -1.36 1.16 0.21; O 139: -0.17 1.20 1.55; O 159: -1.45 -0.04 -1.34; Ga 28: -0.31 -2.02 -0.11; Ga 39: 1.52 0.37 -1.65; O 174: 1.28 1.89 -0.62; Ga 64: 1.74 1.30 1.20; O 152: -2.00 -1.84 0.72; O 153: 1.72 -0.02 2.50; O 147: -1.60 2.51 -1.04; Ga 45: -1.08 1.40 -2.67; O 132: 0.62 -2.86 1.37; O 121: -2.83 0.93 1.33; O 119: 0.50 0.53 -3.22; Ga 25: 0.09 0.17 3.34; Ga 27: -2.67 -0.73 2.11; O 115: -0.71 -3.16 -1.56; O 148: 3.49 0.88 0.66; O 77: -1.30 -1.03 3.27; Ga 24: -3.11 -0.76 -2.03; O 127: 3.11 -0.19 -2.31; Ga 53: 2.46 -2.79 1.25", "about_this_form": ["The film doesn't go back once this defect is undone, so its changes include a lasting rearrangement."], "O": "atom 159", "is": "the most changed O within 4 Å", "neighbours_(and_how_many_O_each_metal_has)": "Ga at 1.93 Å (4 O), Ga at 1.96 Å (4 O), Ga at 2.00 Å (5 O)", "from_the_defect_Å": 1.98, "in_the_perfect_film": "Ga at 1.82 Å (4 O), Ga at 1.90 Å (5 O), Ga at 1.92 Å (5 O)", "moved_from_there_Å": 0.91, "initial-state_shift_in_r²SCAN_eV": 0.56, "of_which_the_change_from_the_perfect_film_eV": 0.69, "absorption_in_the_perfect_film": {"cross-section_in_Mb_at_every_0.5_eV_from_528_eV": {"r²SCAN, whole hole": "0.00 0.00 0.00 0.00 0.00 0.00 0.00 0.01 0.04 0.14 0.33 0.55 0.69 0.85 0.87 0.71 0.64 0.77 0.94 1.09 1.29 1.28 0.98 0.73 0.65 0.65 0.64 0.59 0.55 0.56 0.56 0.49 0.38 0.34 0.33 0.31 0.31 0.32 0.32 0.30 0.27", "r²SCAN, half a hole": "0.00 0.00 0.00 0.00 0.00 0.00 0.01 0.03 0.07 0.16 0.30 0.41 0.55 0.72 0.71 0.62 0.61 0.76 0.86 0.96 1.19 1.40 1.36 1.14 1.00 0.91 0.82 0.78 0.79 0.80 0.75 0.63 0.54 0.49 0.42 0.40 0.40 0.41 0.38 0.35 0.32", "LAK, whole hole": "0.00 0.00 0.00 0.00 0.00 0.00 0.00 0.01 0.05 0.15 0.35 0.54 0.66 0.82 0.83 0.69 0.66 0.77 0.93 1.07 1.22 1.19 0.92 0.71 0.64 0.63 0.61 0.56 0.53 0.54 0.54 0.48 0.38 0.35 0.33 0.31 0.31 0.32 0.31 0.28 0.26"}, "peaks_in_eV_(and_Mb)": {"r²SCAN, whole hole": "534.8 (0.90), 538.2 (1.33)", "r²SCAN, half a hole": "534.7 (0.74), 538.7 (1.42)", "LAK, whole hole": "534.8 (0.86), 538.2 (1.24)"}, "edge_eV": {"r²SCAN, whole hole": 532.82, "r²SCAN, half a hole": 532.83, "LAK, whole hole": 532.77}, "mean_energy_eV": {"r²SCAN, whole hole": 539.14, "r²SCAN, half a hole": 539.73, "LAK, whole hole": 539.13}}, "absorption_with_the_defect": {"cross-section_in_Mb_at_every_0.5_eV_from_528_eV": {"r²SCAN, whole hole": "0.00 0.00 0.00 0.00 0.00 0.00 0.00 0.01 0.05 0.20 0.65 1.24 1.48 1.35 1.02 0.76 0.64 0.60 0.62 0.70 0.76 0.73 0.66 0.62 0.63 0.63 0.55 0.46 0.45 0.45 0.44 0.39 0.33 0.32 0.30 0.26 0.24 0.25 0.29 0.34 0.39", "r²SCAN, half a hole": "0.00 0.00 0.00 0.00 0.00 0.00 0.01 0.02 0.08 0.23 0.47 0.79 1.22 1.41 1.24 1.05 0.88 0.83 0.86 0.85 0.84 0.84 0.84 0.85 0.84 0.77 0.67 0.60 0.57 0.57 0.54 0.49 0.44 0.42 0.36 0.31 0.29 0.30 0.33 0.38 0.43", "LAK, whole hole": "0.00 0.00 0.00 0.00 0.00 0.00 0.00 0.01 0.06 0.23 0.70 1.24 1.44 1.26 0.95 0.73 0.63 0.59 0.59 0.66 0.73 0.71 0.64 0.61 0.62 0.60 0.51 0.43 0.43 0.42 0.41 0.38 0.34 0.31 0.30 0.27 0.24 0.24 0.28 0.34 0.40"}, "peaks_in_eV_(and_Mb)": {"r²SCAN, whole hole": "534.0 (1.49), 538.0 (0.76)", "r²SCAN, half a hole": "534.4 (1.41)", "LAK, whole hole": "534.0 (1.44), 538.1 (0.74)"}, "edge_eV": {"r²SCAN, whole hole": 532.58, "r²SCAN, half a hole": 532.56, "LAK, whole hole": 532.53}, "mean_energy_eV": {"r²SCAN, whole hole": 538.39, "r²SCAN, half a hole": 538.76, "LAK, whole hole": 538.37}}, "change_from_the_perfect_film_eV": {"edge": {"r²SCAN, whole hole": -0.24, "r²SCAN, half a hole": -0.28, "LAK, whole hole": -0.24}, "mean energy": {"r²SCAN, whole hole": -0.76, "r²SCAN, half a hole": -0.97, "LAK, whole hole": -0.75}}, "run_times": ["r²SCAN ground state, with core levels and field gradients, in VASP, 2 runs (179 to 180 atoms): 716 to 735 s each on 16 vCPUs (AMD EPYC, Intel Xeon).", "r²SCAN single point with a core hole, and its absorption at that density, in VASP, 2 runs (179 to 180 atoms): 2,038 to 2,592 s each on 16 vCPUs (AMD EPYC).", "r²SCAN single point with half a core hole, and its absorption at that density, in VASP, 2 runs (179 to 180 atoms): 2,428 to 2,868 s each on 16 vCPUs (AMD EPYC).", "LAK single point with a core hole, and its absorption at that density, in VASP, 2 runs (179 to 180 atoms): 2,443 to 3,175 s each on 16 vCPUs (AMD EPYC, Intel Xeon).", "LAK ground state, with core levels and field gradients, in VASP, 2 runs (179 to 180 atoms): 1,049 to 1,142 s each on 16 vCPUs (AMD EPYC)."]}